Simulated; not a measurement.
{"title": "CH₂ leaving (*C)₂(*CH)CH, with its neighbour's H, on diamond(100)-(2×1), with one H on each dimer atom", "sort": "elimination of a divalent product", "process": "chemical etching, by neutral molecules or atoms in a vacuum, with no ions, light or solvent", "equation": "(*C)₂(*CH)CH → the surface without it + CH₂(g)", "notation": "A star marks an atom that is bound to the rest of the solid, a dot a dangling bond, and (g) one molecule or atom in the gas.", "surface": "diamond(100)-(2×1), with one H on each dimer atom.", "series": [{"series": "A surface atom takes its neighbour's end group and leaves with two (the atom's end groups: H; the atom's bonds to the solid: 3; the group that moves: H)", "what_changes": "the surface and its site", "here": "diamond(100)-(2×1), with one H on each dimer atom; site 1; (*C)₂(*CH)CH"}], "method": {"slab": "The slab was cut from the bulk crystal, with 8 atomic layers and a back of H-ended dimers. The lowest 3 layers and their H are held. For this record DFT relaxed all but the 64 held atoms of the slab's 160 (C₁₂₈H₃₂), in a periodic cell of 10.06 by 10.06 Å at 90° (1.01 nm²) that is 22.5 Å high.", "dft": "Plane-wave PAW DFT, with a cutoff of 510 eV (around which the plane waves fade out), a 2×2 mesh of k-points shifted from Γ by 0.5 and 0.5 of a step, Gaussian smearing of 0.01 eV and a dipole correction. Each gas is one molecule in a box, at the same cutoff. Structures were converged on r²SCAN+rVV10's own forces, to 0.03 eV/Å unless a doubt says otherwise, by our optimiser, in which a learned potential only chooses the next point. Each energy is then a single point with a search for lower electronic states, magnetic ones included. The values in HSE06-D3(BJ), rev-vdW-DF2, RPBE and ωB97M-V are such single points on r²SCAN+rVV10's structures, and not those methods' own minima or saddles. RPBE has no dispersion term, so can put a state that dispersion binds, as it does a large adsorbed molecule, far too high.", "search": "Paths were searched with the potential PET-MAD (PET-MAD-S 1.6, learned from r²SCAN without spin), with D3(BJ) added. From 3 choices of reacting atoms it relaxed 123 poses with the bonds half made, tried to climb from 7 of them to saddles, and drove the bonds from 10 other starts, and found 7 paths, repeats included. The choices were of these sorts: directly; with the two other neighbours drawn together; with the giver drawn towards the vacancy. 4 of the lowest paths were then tried in DFT. The record gives the lowest, preferring those without side reactions. A lower path, or another reaction altogether, may exist. Beside those counts, a second search from 23 new starts, with another learned potential, offered DFT one further path. The lowest product was also sought by a second search, from new starts.", "zero_point_terms": "They are harmonic, from the vibrations of 16 atoms at and around the reacting bonds, with all the others held."}, "known_errors": ["Against seven measured activation energies of eliminations from silanes, halodisilanes and germanes in the gas, r²SCAN+rVV10 with zero-point terms was off by 0.18 eV on average (8%), and missed our mark on the changes between like reactions (0.28 eV off, or about 100% of their mean size). On those molecules ωB97M-V (7%) and CCSD(T) (5%) met our marks. Taking SiF₂, SiCl₂, GeCl₂ or GeBr₂ out of a whole dimer on a perfect (100) terrace needed about twice the energy that their measured desorption temperatures imply (2.1 eV or 93% more, for an assumed prefactor of 10¹⁴ per second), which missed our mark, so a real face probably loses them by another route.", "In a random 44 steps with a whole barrier, a harder search from another seed moved that by a mean 0.04 eV (3%), and lowered no highest saddle by over 0.05 eV, but in two it found only a barrier 0.3 or 0.5 eV (5 or 48%) higher. Of eight with a partial or stray path, it lowered one by 1.05 eV (75% of those barriers' mean). Of 11 with no barrier, it gave a saddle in one. ", "Energies are electronic ones, extrapolated to no smearing, with no zero-point, thermal or entropy terms and no spin–orbit coupling. They hold for this slab and coverage, and the slab's size wasn't varied for this case."], "doubts": ["This takes an atom from a perfect terrace, and leaves its neighbour stranded beside the vacancy. On a real face that neighbour can move away, and atoms at steps and defects can leave first, which weren't calculated.", "Some of these results are doubtful; see the notes after them."], "reacting_bonds": {"mechanism_searched": "The reacting C atom takes H from a neighbour to which it's bonded, and parts from all three of its neighbours.", "site_and_mechanism": "directly", "bonds_to_form": ["C113–H148"], "bonds_to_break": ["C116–H148", "C113–C98", "C113–C102", "C113–C116"]}, "outcome": "No saddle was found. The atoms were dragged into the product's bonding, and fell out of it when they were let go. So as far as it was followed, the step needs only the rise to the products apart. The rest of the way to the gas wasn't calculated.", "values": [{"quantity": "rise with no saddle, with further reactions", "definition": "The energy of the products apart less that of the surface before the step. r²SCAN+rVV10 found no saddle on the way. The other methods didn't test for one. It isn't that of the equation as written, since other bonds have changed too (in the surface after the step, C98–C116 and C102–C116 formed, and C97–C116 and C101–C116 parted).", "eV": {"r²SCAN+rVV10": 10.44, "HSE06-D3(BJ)": 11.18, "rev-vdW-DF2": 10.58, "RPBE": 9.73, "ωB97M-V": 11.44}, "agreement": "The slab's 4 methods with dispersion span 1.00 eV, or 10% of r²SCAN+rVV10's value.", "zero_point_term_to_add_eV": {"r²SCAN+rVV10": -0.48}}, {"quantity": "reaction energy, with further reactions", "definition": "The energy of the products apart less that of the surface before the step. It's negative where the step releases energy. The surface after is the lowest of 3 relaxed forms. It isn't that of the equation as written, since other bonds have changed too (in the surface after the step, C98–C116 and C102–C116 formed, and C97–C116 and C101–C116 parted).", "eV": {"r²SCAN+rVV10": 10.44, "HSE06-D3(BJ)": 11.18, "rev-vdW-DF2": 10.58, "RPBE": 9.73, "ωB97M-V": 11.44}, "agreement": "The slab's 4 methods with dispersion agree on the sign, and span 1.00 eV, or 10% of r²SCAN+rVV10's value. RPBE, without dispersion, has the same sign as r²SCAN+rVV10.", "zero_point_term_to_add_eV": {"r²SCAN+rVV10": -0.48}}, {"quantity": "reaction energy to the lowest product found", "definition": "The same equation's energy, to the lowest product of a separate search over sites and conformers, which a learned potential proposed and DFT relaxed. No path to that product was calculated. This case's series take this value. Its route or site: with the two other neighbours drawn together. In it C98 is bonded to C81, C82 and C125; C102 is bonded to C85, C86 and C117; C116 is bonded to C101 and C97.", "eV": {"r²SCAN+rVV10": 10.43, "HSE06-D3(BJ)": 11.17, "rev-vdW-DF2": 10.6, "RPBE": 9.76, "ωB97M-V": 11.47}, "agreement": "The slab's 4 methods with dispersion agree on the sign, and span 1.04 eV, or 10% of r²SCAN+rVV10's value. RPBE, without dispersion, has the same sign as r²SCAN+rVV10."}], "states": {"about": "All of these are r²SCAN+rVV10's, unless a key names another method. An atom's number is its place in the cell, and a bonded neighbour is any atom within about 1.3 times the sum of the covalent radii, which at a saddle can be a mere contact. Energies count from the surface before the step, with any arriving gas far away. Stiff vibrations are the harmonic ones above 1300 cm⁻¹, of the atoms around the reacting bonds alone. Atoms' moments are Hirshfeld's. A slab's gap and edges are those of the whole thin slab at its k-points, surface states and underside included, so they aren't the material's own. Those points omit Γ, so they can overstate even the slab's gap, and serve only to compare states. Where a molecule has no bound empty level, its LUMO is a state of its box. The dipole is the whole cell's, and is positive where its positive end is on top.", "in_order": [{"state": "the surface before the step", "is": "a minimum", "energy_eV": 0.0, "lengths_Å": {"C113–H148": 2.29, "C116–H148": 1.09, "C113–C98": 1.54, "C113–C102": 1.54, "C113–C116": 1.62}, "stiff_vibrations_per_cm": [1302, 1322, 3017, 3023, 3023, 3032], "bonded_neighbours_Å": {"C98": "C81 1.53, C113 1.54, C125 1.54, C82 1.56", "C102": "C85 1.53, C117 1.54, C113 1.54, C86 1.56", "C113": "H145 1.09, C98 1.54, C102 1.54, C116 1.62", "C116": "H148 1.09, C97 1.54, C101 1.54, C113 1.62", "H148": "C116 1.09"}, "bader_charges_e": {"C98": 0.01, "C102": 0.01, "C113": 0.01, "C116": 0.01, "H148": -0.03}, "gap_eV": {"r²SCAN+rVV10": 4.38, "HSE06-D3(BJ)": 4.72}, "band_edges_from_the_vacuum_eV": {"r²SCAN+rVV10": {"highest_filled": -4.65, "lowest_empty": -0.27}, "HSE06-D3(BJ)": {"highest_filled": -5.1, "lowest_empty": -0.39}}, "dipole_e_Å": 0.0}, {"state": "the path's start", "is": "a minimum", "energy_eV": 0.0, "lengths_Å": {"C113–H148": 2.29, "C116–H148": 1.09, "C113–C98": 1.54, "C113–C102": 1.54, "C113–C116": 1.62}}, {"state": "the path's end", "is": "no minimum, but the point to which the atoms were dragged", "energy_eV": 6.24, "lengths_Å": {"C113–H148": 1.08, "C116–H148": 2.22, "C113–C98": 1.95, "C113–C102": 1.93, "C113–C116": 2.74}}, {"state": "the surface after the step", "is": "a minimum", "stiff_vibrations_per_cm": [3064, 3065], "bonded_neighbours_Å": {"C98": "C116 1.48, C81 1.54, C125 1.54, C82 1.59", "C102": "C116 1.48, C85 1.54, C117 1.54, C86 1.59", "C116": "C102 1.48, C98 1.48"}, "bader_charges_e": {"C98": 0.0, "C102": 0.0, "C116": -0.12}, "gap_eV": {"r²SCAN+rVV10": 2.01, "HSE06-D3(BJ)": 2.77}, "band_edges_from_the_vacuum_eV": {"r²SCAN+rVV10": {"highest_filled": -4.27, "lowest_empty": -2.25}, "HSE06-D3(BJ)": {"highest_filled": -4.65, "lowest_empty": -1.88}}, "dipole_e_Å": -0.28, "other_bonds_since_the_reactants": "C98–C116 and C102–C116 formed, and C97–C116 and C101–C116 parted"}, {"state": "the leaving gas", "is": "a molecule of CH₂", "lengths_Å": {"C113–H148": 1.08}, "stiff_vibrations_per_cm": [3133, 3365], "bonded_neighbours_Å": {"C113": "H145 1.08, H148 1.08", "H148": "C113 1.08"}, "bader_charges_e": {"C113": -0.17, "H148": 0.08}, "moments_muB": {"molecule": 2.0, "C113": 1.74, "H145": 0.13, "H148": 0.13}, "homo_lumo_gap_eV": {"r²SCAN+rVV10": 3.86, "HSE06-D3(BJ)": 4.46}}]}, "structures": {"about": "Positions in Å of the reacting groups and the atoms that hold them, with the vacuum along +z. The minima and saddles are r²SCAN+rVV10's. The slab is periodic in its plane, so two bonded atoms may be printed a cell apart.", "the path's start": "C81 6.29 7.59 11.31; C82 6.29 10.07 11.49; C85 8.80 7.59 11.31; C86 8.80 10.07 11.49; C97 6.29 6.40 12.29; C98 6.29 8.74 12.31; C101 8.80 6.40 12.29; C102 8.80 8.74 12.31; C113 7.55 8.37 13.12; C116 7.55 6.75 13.10; C117 10.06 8.37 13.12; C125 5.03 8.37 13.12; H145 7.55 8.79 14.13; H148 7.55 6.31 14.11", "the surface after the step": "C81 6.34 7.58 11.33; C82 6.29 10.09 11.47; C85 8.75 7.58 11.33; C86 8.80 10.09 11.47; C97 6.31 6.37 12.23; C98 6.32 8.75 12.34; C101 8.78 6.37 12.23; C102 8.77 8.75 12.34; C116 7.55 8.83 13.17; C117 10.03 8.37 13.13; C125 5.06 8.37 13.13"}, "notes_on_the_results": {"doubts": ["By the surface after the step, C98–C116 and C102–C116 formed, and C97–C116 and C101–C116 parted too. The equation doesn't show that, and the energies include it.", "The total spin changes between the path's end and the products apart. The crossing between the spin states wasn't calculated, and may lie higher or slow the step.", "The products apart have unpaired spins, which the path's end lacks, and the stretch on which those unpair wasn't calculated.", "The single point of the surface after the step, whose energy is the one used, lies 0.13 eV below the run that made its structure, so the two are probably in different electronic states."]}, "run_times": ["search for the step's paths with the learned potential PET-MAD and D3(BJ) (160 atoms): 3,700 s on 16 vCPUs (Intel Xeon).", "starts for a second search with the learned potential PET-MAD and D3(BJ) (160 atoms): 298 s on 8 vCPUs (Intel Xeon).", "searches for saddles and their ends with a learned potential, and not DFT (160 atoms): 104 s on one shared H100.", "single points on a second search's paths with the learned potential PET-MAD and D3(BJ) (160 atoms): 60 s on 4 vCPUs (Intel Xeon).", "r²SCAN+rVV10 relaxation, with the learned potential PET-MAD choosing the steps, 6 runs (157 to 160 atoms): 66 to 313 s each on 16 vCPUs (AMD EPYC, Intel Xeon).", "r²SCAN+rVV10 single point, with a search for lower electronic states, 9 runs (157 to 160 atoms): 107 to 809 s each on 16 vCPUs (AMD EPYC, Intel Xeon, Intel Xeon Platinum 8488C).", "r²SCAN+rVV10 search for saddles and their ends in the DFT code, with the learned potential PET-MAD choosing the steps (160 atoms): 5,767 s on 16 vCPUs (Intel Xeon).", "search for the lowest product with the learned potential PET-MAD and D3(BJ) (160 atoms): 269 s on 16 vCPUs (Intel Xeon).", "first guesses at the step's saddles with the learned potential PET-MAD and D3(BJ) (160 atoms): 267 s on 16 vCPUs (AMD EPYC).", "relaxations with a learned potential, and not DFT (157 atoms): 7 s on one shared H100.", "checks of the proposed structures with the learned potential PET-MAD and D3(BJ) (160 atoms): 47 s on 8 vCPUs (Intel Xeon).", "r²SCAN+rVV10 relaxation of a molecule in the DFT code, with the learned potential PET-MAD choosing the steps, 2 runs (3 atoms): 139 to 171 s each on 8 vCPUs (Intel Xeon).", "r²SCAN+rVV10 single point of a molecule in the DFT code, with a search for lower electronic states, 2 runs (3 atoms): 90 to 120 s each on 8 vCPUs (Intel Xeon).", "rev-vdW-DF2 single point, with a search for lower electronic states, 3 runs (157 to 160 atoms): 70 to 172 s each on 16 vCPUs (AMD EPYC, Intel Xeon).", "RPBE single point, with a search for lower electronic states, 3 runs (157 to 160 atoms): 78 to 230 s each on 16 vCPUs (Intel Xeon).", "HSE06-D3(BJ) single point, with a search for lower electronic states, 3 runs (157 to 160 atoms): 19 to 45 s each on one H100.", "ωB97M-V single point, with a search for lower electronic states, 3 runs (157 to 160 atoms): 32 to 107 s each on one H100.", "rev-vdW-DF2 single point of a molecule in the DFT code, with a search for lower electronic states (3 atoms): 29 s on 8 vCPUs (AMD EPYC).", "RPBE single point of a molecule in the DFT code, with a search for lower electronic states (3 atoms): 18 s on 8 vCPUs (AMD EPYC).", "HSE06-D3(BJ) single point of a molecule in the DFT code, with a search for lower electronic states (3 atoms): 32 s on 8 vCPUs (Intel Xeon).", "ωB97M-V single point of a molecule in the DFT code, with a search for lower electronic states (3 atoms): 95 s on 8 vCPUs (Intel Xeon).", "r²SCAN+rVV10 force constants by finite differences in the DFT code, 2 runs (157 to 160 atoms): 837 to 2,009 s each on 16 vCPUs (Intel Xeon).", "r²SCAN+rVV10 force constants by finite differences in the DFT code (3 atoms): 194 s on 8 vCPUs (Intel Xeon)."]}